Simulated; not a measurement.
{"formula": "Y3Rh2Ag", "space_group": "P4/mmm", "property": "orbital make-up of the electronic states", "method": {"name": "r²SCAN, with Löwdin's projections of the states", "program": "our DFT code", "known_error": "In our tests on 61 crystals, our DFT code and VASP agreed within 0.05 eV on a centre and 1 point on a share nine times in ten, but another choice of orbitals often changes a share by 10 to 60% of itself, and typically moves a centre by 0.1 eV, or by 0.3 for an early metal's d and 0.7 for a metal's p."}, "notes": ["Our DFT code projects the states on free atoms' orbitals, made orthogonal by Löwdin's method, and our own script averages over energy, so counts and shares are approximate.", "A shell's centre is the mean energy of the middle 80% of its filled states, over all its element's atoms, and its marks are the means around their 10% and 90% points. Its count includes its share of the bonds, so a formally empty shell has one too.", "Energies are from the Fermi level, and states are counted down to −12 eV, or −17 for Y 4d. A shell may have gaps between its marks, so its centre is a mean and needn't be a level. Weight in a distant band can pull a mark far out, and the centre too.", "Densities of states are of both spins, and are converged to about 5%, except beside narrow peaks and in dips. Those at the Fermi level are averaged over about 0.1 eV, so beside a steep edge they take in its tail.", "The rest of the states lies in shells that aren't named, such as most elements' outer s, or in no orbital, as between the atoms. Most metals' empty p shells aren't projected on, so their neighbours' counts and shares take in part of that weight.", "The d shell of Y is wide enough to take in part of the neighbours' states, so its weight in the filled states and at the Fermi level can be too high."], "structure": {"cell": {"a": 3.438, "c": 10.781}, "sites": [["Y", "1a", 0, 0, 0], ["Y", "2g", 0, 0, 0.315], ["Rh", "2h", 0.5, 0.5, 0.1612], ["Ag", "1d", 0.5, 0.5, 0.5]], "relaxed_in": "r²SCAN", "starting_structure": "a calculated one from the Open Quantum Materials Database"}, "values": {"filled_shells": {"Y 4d": {"electrons_per_atom": 2.0, "centre_eV": -2.33, "lower_mark_eV": -4.2, "upper_mark_eV": -0.4}, "Rh 4d": {"electrons_per_atom": 8.4, "centre_eV": -2.51, "lower_mark_eV": -3.4, "upper_mark_eV": -1.5}, "Ag 4d": {"electrons_per_atom": 9.7, "centre_eV": -5.26, "lower_mark_eV": -5.6, "upper_mark_eV": -4.7}}, "states_at_the_fermi_level_per_eV_per_atom": 0.58, "mean_states_per_eV_per_atom_in_ranges_from_the_fermi_level": {"−1.5 to 0 eV": 0.48, "−0.3 to 0 eV": 0.6, "0 to 0.3 eV": 0.6, "0 to 1.5 eV": 0.74}, "shares_at_the_fermi_level_percent": {"Y 4d": 48, "Rh 4d": 26, "Ag 4d": 2, "the rest": 24}, "states_at_the_fermi_level_per_eV_per_atom_of_its_element": {"Y 4d": 0.56, "Rh 4d": 0.45, "Ag 4d": 0.058}}, "ground_state": {"method": "r²SCAN", "program": "our DFT code", "energy_above_hull_meV_per_atom": 0, "magnetic_order": "none"}, "notes_on_the_results": {"notes": ["Within 1.5 eV of the Fermi level the density of states, per eV and atom and averaged over about 0.1 eV, is highest (1.08) at +1.10 eV. Within 1.5 eV of the Fermi level it is lowest (0.33) at −0.55 eV."]}, "run_times": {"this_property": ["Our DFT code, r²SCAN single point with density of states (6 atoms, 400 k-points, 2,166-point k-mesh for the density of states): 32 s on 4 vCPUs (AMD EPYC)."]}}